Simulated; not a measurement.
{"material": "amorphous SiO₂/largely crystalline HfO₂ with an oxide layer of 50% Sr and 50% Zr, at 10.9×10¹⁴ cations/cm²", "family": "thinner and thicker dipole layers between amorphous silica and largely crystalline hafnia", "design": {"dopant": "Zr", "codopant": "Sr", "share": 50, "cations": 12}, "added_cations_1e14_per_cm2": {"Sr": 5.44, "Zr": 5.44}, "method": "Learned potentials made this structure. NEP89 quenched the two films, and PET-MAD relaxed them, and then, with every mass set to 25 u, melted the middle of the stack at 5000 K, held it at 3200 K for 4.5 ps, cooled it to 1400 K in 9 ps and then to 100 K, and relaxed it. r²SCAN at 500 eV (PAW, Γ point, dipole correction) then relaxed it for up to 12 steps, towards 0.12 eV/Å. Atoms tagged 0 stayed where the potentials put them, and those tagged 2 moved as one body. The undoped stacks' and crystalline oxides' values were calculated beforehand in the DFT code, with the same PAW files. A threshold shift is the vacuum step of a blank, which is the same stack with a layer of HfO₂, less this stack's. The blank's layer has as many cations as this one. What HSE06 adds to the blank is taken from a blank with eight. No cell was tested for whether bonds still join the silica to the hafnia.", "check_against_measurements": "At this dose the method failed its check. With La, Al and Y, mean shifts from the blank were 0.37 V off, where predicting no shift gives 0.29, though the three came out in the measured order. From the stack with no layer, which wasn't the check's zero, they were 0.20 V off. The measured values were interpolated or scaled from other doses, and the other elements and quantities are unchecked at this one. Measured with Sr alone, in other stacks: the most negative of five caps of unknown dose (Kirsch et al., Applied Physics Letters, 2008), whose shifts were 0.25 to 0.6 V in size (Sivasubramani et al., VLSI Symposium 2007). No measured shift was compared for Zr.", "limits": "There is no silicon channel, gate metal or fixed charge, and the layer was put at the interface by hand. The potentials have no explicit long-range electrostatics. PET-MAD's energies favour large dipoles more than r²SCAN's do, so it probably exaggerates differences between layers. The slab's free faces can set its gap. The melt's height is fixed by an assumed volume for each oxide, which the added thickness mostly repeats.", "note": "This is one small glass. Its step scatters from glass to glass by 0.6 to 1.2 V, depending on the layer, so only the mean of many is a prediction. A state's shares are as the DFT code divides it among the atoms, and another division would give other shares.", "zero_of_the_shifts": "The blank only adds HfO₂ to HfO₂, which should shift nothing, yet its vacuum step lies 0.41 ± 0.05 V from that of the stack with no layer, for an unknown cause. So the zero of these shifts is unsure by about that much, and those from the blank were mostly more negative than the measured ones.", "threshold_shift_of_all_cells_V": {"mean": -0.906, "standard_error": 0.074, "cells": 127, "mean_from_the_stack_with_no_layer": -0.501}, "r2SCAN": {"vacuum_step_hafnia_less_silica_eV": -1.702, "slab_gap_eV": 3.541, "highest_filled_state_shares": {"Si": 0.04, "O": 0.94, "Hf": 0.0, "Zr": 0.0, "Sr": 0.02}, "lowest_empty_state_shares": {"Si": 0.01, "O": 0.45, "Hf": 0.16, "Zr": 0.31, "Sr": 0.07}, "threshold_shift_V": 0.439, "largest_force_left_eV_per_angstrom": 0.077, "dopants": {"Sr": {"effective_coordination_number": 5.17, "oxygen_bond_angstrom": 2.524, "share_of_its_oxygens_on_Si": 0.48, "share_of_its_oxygens_on_Hf": 0.32}, "Zr": {"effective_coordination_number": 4.9, "oxygen_bond_angstrom": 2.066, "share_of_its_oxygens_on_Si": 0.25, "share_of_its_oxygens_on_Hf": 0.46}}, "Si_O_Si_bridges": 43, "oxygens_on_one_Si": 10, "O_O_bonds": 0}, "structure_from_the_learned_potentials": {"cell_angstrom": [10.5, 10.5, 31.0], "elements": "Si Si O O Si O Si O Si Si O O O O O O Si O O Si O O Si O O O O O Si O O O O Si O O Si Si O O Si O Si Si O O Si Si O O O O O O Si O O O O O O O Si O O Si O Si Si O O Si O O O Hf Hf O Hf Hf O Hf Hf O O O O O O Hf O O O O O O O O O Hf Hf O O O Hf Hf O O O Hf O O O O Hf O Hf O O Hf Hf O Hf Hf Hf Hf O O O O O Hf O Hf O O O O O Hf O O O Hf Zr O Zr O O Sr O Sr O O O O Zr O O O Zr Sr Sr O Sr O O O Sr O Zr O Zr O", "tags": "101011110001111000100001101100000001100111100011101010011100011000010001112212221112122122111221222121121112122221211122121121211122221121211122111111111111111111111111111111", "positions_angstrom": [[1.414, 6.323, 13.475], [3.743, 7.962, 6.462], [9.442, 3.54, 17.085], [6.683, 7.696, 8.357], [9.195, 5.839, 14.445], [1.257, 7.756, 9.836], [5.477, 9.732, 12.334], [2.698, 5.608, 9.454], [7.82, 4.75, 7.515], [2.595, 2.684, 7.791], [5.491, 1.182, 6.628], [8.69, 6.23, 15.944], [3.782, 5.36, 17.017], [6.554, 2.762, 13.762], [9.613, 8.468, 11.088], [7.615, 5.301, 9.033], [2.109, 6.927, 8.771], [10.08, 1.79, 8.627], [6.447, 6.647, 10.816], [6.416, 6.373, 9.241], [4.412, 10.348, 8.59], [3.906, 3.559, 8.11], [4.159, 0.345, 7.054], [6.314, 0.255, 13.335], [3.942, 9.786, 12.72], [9.396, 4.462, 7.351], [3.929, 4.339, 13.488], [5.896, 9.899, 10.778], [6.806, 7.455, 6.745], [1.114, 6.364, 7.639], [6.284, 1.548, 9.124], [2.072, 2.208, 9.227], [2.573, 7.153, 5.609], [4.028, 4.717, 9.231], [5.128, 5.672, 8.578], [0.562, 1.7, 11.309], [10.455, 8.719, 9.698], [6.64, 1.864, 7.559], [7.368, 5.939, 6.489], [1.966, 5.446, 12.214], [5.849, 1.408, 14.403], [0.248, 5.495, 14.232], [9.758, 8.296, 12.706], [9.496, 8.738, 6.817], [3.752, 9.564, 6.162], [1.523, 3.654, 7.118], [6.859, 4.29, 14.169], [0.712, 1.366, 9.739], [4.192, 4.314, 10.832], [0.493, 5.216, 5.422], [6.321, 5.602, 13.321], [6.892, 3.44, 7.282], [8.476, 4.422, 14.039], [9.544, 8.254, 8.378], [1.056, 6.641, 6.047], [6.198, 8.284, 12.837], [8.838, 7.068, 13.399], [4.307, 1.435, 10.817], [3.296, 7.754, 8.026], [2.926, 1.389, 6.9], [8.011, 1.134, 7.162], [1.504, 0.795, 14.704], [3.577, 5.126, 12.124], [10.473, 7.84, 5.864], [5.292, 7.533, 6.129], [9.605, 1.288, 7.133], [10.063, 10.273, 6.752], [5.182, 0.583, 9.849], [0.107, 3.94, 6.414], [7.954, 8.522, 6.275], [10.096, 2.412, 6.025], [5.869, 6.803, 12.287], [5.561, 4.125, 20.18], [0.494, 2.365, 21.822], [1.865, 4.134, 23.761], [8.584, 0.633, 25.143], [4.064, 4.276, 21.543], [4.583, 7.638, 23.568], [3.338, 0.635, 25.153], [5.999, 2.384, 24.042], [8.392, 6.407, 18.611], [6.976, 2.46, 20.252], [4.663, 4.032, 18.241], [9.835, 4.137, 23.557], [3.199, 8.102, 19.71], [9.834, 0.636, 23.561], [4.634, 2.388, 25.519], [8.501, 9.17, 21.167], [4.584, 0.639, 23.565], [0.751, 5.885, 24.043], [0.422, 5.843, 21.909], [8.136, 0.766, 19.791], [6.083, 5.582, 18.235], [9.833, 7.636, 23.558], [1.864, 7.637, 23.763], [5.56, 0.814, 19.755], [9.882, 2.388, 25.517], [7.442, 9.386, 25.567], [7.441, 5.881, 25.572], [6.831, 9.588, 20.068], [5.999, 9.385, 24.045], [5.944, 7.684, 20.036], [3.101, 3.805, 19.502], [2.191, 2.385, 25.578], [9.849, 7.549, 21.467], [9.544, 0.63, 21.425], [3.197, 5.999, 21.504], [2.192, 9.386, 25.577], [0.477, 9.36, 21.94], [3.336, 7.635, 25.155], [7.113, 0.635, 23.751], [4.584, 4.142, 23.567], [1.864, 0.635, 23.765], [5.721, 9.568, 21.801], [0.751, 2.385, 24.046], [5.767, 2.239, 21.916], [6.87, 5.838, 20.21], [5.718, 5.915, 21.929], [9.883, 9.381, 25.517], [8.588, 7.631, 25.144], [9.721, 4.184, 21.302], [7.44, 2.382, 25.566], [1.83, 9.405, 20.339], [4.29, 0.705, 21.489], [0.75, 9.384, 24.046], [4.288, 7.661, 21.435], [7.114, 4.135, 23.753], [3.164, 9.406, 21.879], [0.361, 3.83, 19.644], [0.777, 6.074, 17.348], [7.11, 7.633, 23.759], [3.336, 4.135, 25.154], [9.882, 5.882, 25.514], [8.587, 4.132, 25.142], [0.25, 8.035, 19.656], [8.514, 2.453, 21.618], [4.633, 5.886, 25.529], [6.323, 4.572, 15.682], [2.19, 5.886, 25.574], [1.728, 2.286, 20.083], [9.489, 9.072, 16.913], [8.488, 6.05, 21.387], [4.635, 9.388, 25.523], [5.996, 5.883, 24.05], [5.434, 0.739, 17.508], [1.863, 3.534, 15.857], [4.298, 5.702, 15.154], [1.406, 1.989, 17.899], [0.361, 0.537, 19.92], [2.944, 9.097, 14.665], [6.597, 2.858, 18.109], [4.651, 7.747, 17.835], [3.833, 10.291, 16.834], [0.806, 7.787, 13.035], [4.204, 2.389, 17.26], [3.135, 2.439, 21.668], [0.832, 4.093, 17.478], [6.595, 0.896, 15.785], [5.05, 7.462, 15.435], [8.123, 4.136, 19.75], [9.925, 7.414, 17.841], [9.617, 0.865, 17.797], [7.507, 8.813, 15.193], [4.269, 1.58, 14.624], [2.944, 1.796, 12.49], [0.598, 10.21, 9.617], [6.48, 9.526, 18.039], [4.264, 6.614, 12.198], [9.968, 1.356, 13.357], [9.321, 9.604, 13.497], [7.785, 4.682, 17.448], [2.909, 0.569, 19.923], [2.576, 1.706, 16.122], [2.568, 6.65, 14.541]]}, "structure_after_r2SCAN": {"cell_angstrom": [10.5, 10.5, 31.0], "elements": "Si Si O O Si O Si O Si Si O O O O O O Si O O Si O O Si O O O O O Si O O O O Si O O Si Si O O Si O Si Si O O Si Si O O O O O O Si O O O O O O O Si O O Si O Si Si O O Si O O O Hf Hf O Hf Hf O Hf Hf O O O O O O Hf O O O O O O O O O Hf Hf O O O Hf Hf O O O Hf O O O O Hf O Hf O O Hf Hf O Hf Hf Hf Hf O O O O O Hf O Hf O O O O O Hf O O O Hf Zr O Zr O O Sr O Sr O O O O Zr O O O Zr Sr Sr O Sr O O O Sr O Zr O Zr O", "tags": "101011110001111000100001101100000001100111100011101010011100011000010001112212221112122122111221222121121112122221211122121121211122221121211122111111111111111111111111111111", "positions_angstrom": [[1.348, 6.416, 13.374], [3.743, 7.962, 6.462], [9.4, 3.74, 16.873], [6.683, 7.696, 8.357], [9.117, 5.947, 14.306], [1.254, 7.754, 9.837], [5.409, 9.79, 12.27], [2.695, 5.605, 9.446], [7.82, 4.75, 7.515], [2.595, 2.684, 7.791], [5.491, 1.182, 6.628], [8.608, 6.388, 15.787], [3.697, 5.535, 16.853], [6.481, 2.874, 13.592], [9.572, 8.565, 11.014], [7.615, 5.301, 9.033], [2.109, 6.927, 8.771], [10.08, 1.79, 8.627], [6.464, 6.67, 10.805], [6.416, 6.373, 9.241], [4.412, 10.348, 8.59], [3.906, 3.559, 8.11], [4.159, 0.345, 7.054], [6.25, 0.33, 13.243], [3.871, 9.848, 12.631], [9.396, 4.462, 7.351], [3.862, 4.442, 13.427], [5.881, 9.901, 10.728], [6.806, 7.455, 6.745], [1.114, 6.364, 7.639], [6.284, 1.548, 9.124], [2.072, 2.208, 9.227], [2.573, 7.153, 5.609], [4.028, 4.717, 9.231], [5.128, 5.672, 8.578], [0.538, 1.689, 11.266], [10.472, 8.738, 9.664], [6.64, 1.864, 7.559], [7.368, 5.939, 6.489], [1.904, 5.52, 12.127], [5.786, 1.53, 14.25], [0.172, 5.597, 14.127], [9.691, 8.389, 12.622], [9.496, 8.738, 6.817], [3.752, 9.564, 6.162], [1.523, 3.654, 7.118], [6.786, 4.377, 14.07], [0.719, 1.351, 9.709], [4.173, 4.32, 10.827], [0.493, 5.216, 5.422], [6.221, 5.709, 13.289], [6.892, 3.44, 7.282], [8.398, 4.524, 13.927], [9.544, 8.254, 8.378], [1.056, 6.641, 6.047], [6.13, 8.359, 12.785], [8.758, 7.146, 13.242], [4.34, 1.471, 10.806], [3.296, 7.754, 8.026], [2.926, 1.389, 6.9], [8.011, 1.134, 7.162], [1.402, 0.939, 14.574], [3.515, 5.2, 12.051], [10.473, 7.84, 5.864], [5.292, 7.533, 6.129], [9.605, 1.288, 7.133], [10.063, 10.273, 6.752], [5.179, 0.592, 9.831], [0.107, 3.94, 6.414], [7.954, 8.522, 6.275], [10.096, 2.412, 6.025], [5.805, 6.888, 12.228], [5.488, 4.336, 19.963], [0.394, 2.582, 21.574], [1.75, 4.361, 23.507], [8.47, 0.86, 24.889], [3.964, 4.489, 21.292], [4.469, 7.866, 23.314], [3.223, 0.862, 24.899], [5.884, 2.612, 23.788], [8.32, 6.637, 18.415], [6.892, 2.668, 20.024], [4.61, 4.21, 18.023], [9.721, 4.365, 23.303], [3.109, 8.325, 19.466], [9.72, 0.863, 23.307], [4.519, 2.616, 25.265], [8.404, 9.373, 20.93], [4.469, 0.866, 23.311], [0.637, 6.112, 23.789], [0.325, 6.066, 21.653], [8.049, 0.969, 19.565], [6.024, 5.772, 18.024], [9.718, 7.864, 23.304], [1.75, 7.864, 23.509], [5.473, 1.003, 19.525], [9.768, 2.615, 25.263], [7.328, 9.613, 25.313], [7.327, 6.108, 25.318], [6.743, 9.789, 19.845], [5.884, 9.612, 23.791], [5.847, 7.893, 19.806], [3.029, 4.007, 19.269], [2.077, 2.613, 25.324], [9.754, 7.765, 21.221], [9.458, 0.845, 21.171], [3.095, 6.212, 21.259], [2.078, 9.613, 25.323], [0.375, 9.59, 21.686], [3.222, 7.863, 24.9], [6.999, 0.862, 23.497], [4.469, 4.37, 23.313], [1.749, 0.863, 23.51], [5.618, 9.78, 21.565], [0.637, 2.612, 23.792], [5.659, 2.452, 21.668], [6.778, 6.059, 19.984], [5.602, 6.138, 21.687], [9.769, 9.609, 25.263], [8.473, 7.859, 24.89], [9.638, 4.407, 21.047], [7.326, 2.61, 25.312], [1.741, 9.629, 20.091], [4.186, 0.921, 21.244], [0.636, 9.612, 23.792], [4.182, 7.871, 21.189], [7.0, 4.363, 23.498], [3.053, 9.62, 21.637], [0.287, 4.05, 19.404], [0.716, 6.284, 17.122], [6.996, 7.86, 23.505], [3.222, 4.362, 24.9], [9.768, 6.11, 25.26], [8.472, 4.36, 24.888], [0.166, 8.25, 19.418], [8.423, 2.673, 21.376], [4.519, 6.113, 25.275], [6.255, 4.641, 15.582], [2.076, 6.113, 25.32], [1.64, 2.504, 19.85], [9.43, 9.277, 16.705], [8.392, 6.272, 21.155], [4.521, 9.615, 25.269], [5.882, 6.11, 23.796], [5.354, 0.915, 17.315], [1.825, 3.715, 15.632], [4.25, 5.849, 14.998], [1.334, 2.2, 17.68], [0.268, 0.761, 19.667], [2.788, 9.232, 14.539], [6.54, 3.027, 17.918], [4.582, 7.933, 17.625], [3.757, 10.449, 16.662], [0.734, 7.882, 12.951], [4.133, 2.561, 17.074], [3.031, 2.648, 21.437], [0.802, 4.306, 17.237], [6.559, 1.079, 15.632], [4.993, 7.613, 15.267], [8.046, 4.356, 19.516], [9.851, 7.609, 17.62], [9.52, 1.095, 17.531], [7.404, 8.949, 15.069], [4.209, 1.695, 14.471], [2.862, 1.872, 12.362], [0.658, 10.207, 9.552], [6.422, 9.703, 17.821], [4.205, 6.688, 12.079], [9.839, 1.447, 13.24], [9.244, 9.684, 13.427], [7.744, 4.864, 17.28], [2.823, 0.786, 19.675], [2.504, 1.883, 15.938], [2.505, 6.772, 14.423]]}, "run_times": ["melt and quench of 2 cells with the learned potential PET-MAD, 64 runs (174 atoms): 2,868 to 5,263 s each on 4 vCPUs (AMD EPYC, Intel Xeon).", "r²SCAN relaxation, 127 runs (174 atoms): 126 to 1,047 s each on 16 vCPUs (AMD EPYC, Intel Xeon).", "HSE06 single point, 4 runs (174 atoms): 421 to 773 s each on 16 vCPUs (AMD EPYC)."]}